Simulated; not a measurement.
{"formula": "LaY3Ti4O12", "space_group": "Pm", "property": "a calculation that gave no result", "of": {"calculation": "magnetocrystalline anisotropy", "settings": {"functional": "r2SCAN", "self-consistent": false}}, "method": {"name": "magnetocrystalline anisotropy, for the crystal as relaxed in r²SCAN+U (U = 1.4 eV on Ti)", "program": "dft"}, "notes": ["The remaining notes are on the crystal's structure and ground state.", "r²SCAN+U can choose the wrong magnetic order, or give one to a crystal that really has none.", "A U can give moments to a compound with one d electron that really has none, as it does the metal SrVO₃, and VO₂, whose ions really pair."], "structure": {"cell": {"a": 5.4, "b": 7.679, "c": 5.739, "beta": 90.07}, "sites": [["La", "1a", 0.0008, 0, 0.0023], ["Y", "1a", 0.4608, 0, 0.4928], ["Y", "1b", 0.5015, 0.5, 0.6359], ["Y", "1b", 0.9574, 0.5, 0.1442], ["Ti", "2c", 0.4797, 0.2554, 0.0654], ["Ti", "2c", 0.984, 0.2526, 0.5677], ["O", "1a", 0.5758, 0, 0.1068], ["O", "1a", 0.8625, 0, 0.5871], ["O", "1b", 0.103, 0.5, 0.5274], ["O", "1b", 0.3534, 0.5, 0.0197], ["O", "2c", 0.1822, 0.2031, 0.2673], ["O", "2c", 0.2984, 0.1979, 0.7487], ["O", "2c", 0.6796, 0.311, 0.3721], ["O", "2c", 0.7877, 0.3105, 0.8758]], "relaxed_in": "r²SCAN+U (U = 1.4 eV on Ti)", "starting_structure": "a calculated one from the Materials Project"}, "ground_state": {"method": "r²SCAN+U", "program": "dft", "energy_above_hull_meV_per_atom": 10, "magnetic_order": "ferromagnetic"}, "notes_on_the_results": {"notes": ["The anisotropy is not settled, since second variation couldn't be solved, and self-consistent runs alone aren't made for an order of so low a symmetry. The finest k-mesh has 64 points, with a smearing of 0.05 eV."]}, "run_times": {"this_calculation": ["r²SCAN single point with force-theorem magnetic anisotropy, stopped by an error (20 atoms, 45 k-points, spin-polarised): 48 s on 16 vCPUs (AMD EPYC).", "r²SCAN single point (20 atoms, 45 k-points, spin-polarised): 60 s on 4 vCPUs (AMD EPYC).", "r²SCAN single point (20 atoms, 64 k-points, spin-polarised): 39 s on 16 vCPUs (AMD EPYC).", "pymatgen, Ewald sums of magnetic dipoles: 1 s on 4 vCPUs (AMD EPYC).", "Together these used 27 vCPU-minutes."]}}